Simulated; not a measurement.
{"series": "Li on Cd's site in different crystals", "what_changes": "the host, in order of its band gap", "about": "These values are gathered from the members' own records, and the series may have further members that aren't given here. A pair of members is compared in the methods that have both. The methods disagree on it if two put it in opposite orders, each by more than any stated margin, and it's otherwise too close to tell if one is within that margin. Signs are counted likewise. A percentage is null where the mean size is within the margin. Agreement between methods doesn't show that they're right.", "quantities": [{"quantity": "the donor level, at which it stops being positive, in eV below the conduction-band bottom", "methods_and_checks": ["Each member is one guest atom in a supercell at one k-point, corrected for the cell's size, and usually by a larger cell in r²SCAN, which in narrow gaps has four. With VASP its structures were searched for in PBEsol and relaxed in r²SCAN, with rVV10 where that is named. The hybrids HSE06 and DD-RSH-CAM, in our DFT code, start mainly from those and from each other's, and r²SCAN's levels are set against HSE06's band edges, so the three aren't independent. Spin–orbit coupling is left out. Where an element has several sites, members may be on different ones. A value that isn't settled is left out, and the members' own records have further doubts. On 104 measured levels r²SCAN was 14% of the gap off on average, which passed our mark. It missed on 3d metals on a site and in Ge. On 105 measured levels HSE06 was 13% of the gap off on average, which passed our mark. It missed on 3d metals on a site, on interstitials and in Ge. On 98 measured levels DD-RSH-CAM was 16% of the gap off on average, which passed our mark. It missed on 3d metals on a site, on interstitials, in Ge, on single acceptors, on interstitial hydrogen and on 3d metals. The tests of the method as it's run here weren't blind: the calculation, and our rules for which values count, were refined after results on those cases had been seen, though nothing was fitted to them. In earlier blind tests against measurement, all three passed our mark on hydrogen and missed it on single donors, and r²SCAN passed it on 3d metals and missed it on single acceptors. A level in the gap is never negative, so the tally of signs says nothing here."], "members": [{"member": "CdSe (P6_3mc)", "note": "It is (+1/−1) in HSE06 and DD-RSH-CAM. None was found in r²SCAN+rVV10.", "HSE06": 1.44, "DD-RSH-CAM": 1.72}, {"member": "CdTe (F-43m)", "note": "It is (+1/−1) in DD-RSH-CAM. None was found in r²SCAN+rVV10 and HSE06.", "DD-RSH-CAM": 1.88}, {"member": "CdS (F-43m)", "note": "It is (+1/−1) in each method.", "r²SCAN": 1.8, "HSE06": 1.69, "DD-RSH-CAM": 1.91}, {"member": "CdS (P6_3mc)", "note": "It is (+1/−1) in each method.", "r²SCAN+rVV10": 2.0, "HSE06": 1.85, "DD-RSH-CAM": 2.08}, {"member": "Mg3CdTe4 (P-43m)", "note": "It is (+1/−1) in HSE06 and DD-RSH-CAM. None is counted, though there may be one, in r²SCAN+rVV10.", "HSE06": 2.48, "DD-RSH-CAM": 2.79}], "agreement": {"margin": 0.05, "all methods": {"on_each_member's_sign": {"agree": 4, "disagree": 0}, "on_each_pair's_order": {"agree": 6, "disagree": 0}}, "HSE06 against DD-RSH-CAM": {"on_each_member's_sign": {"agree": 4, "disagree": 0}, "on_each_pair's_order": {"agree": 6, "disagree": 0}, "mean_difference": -0.26, "mean_absolute_difference_as_percent_of_the_mean_size": 12.2, "mean_absolute_difference_in_changes_between_members_as_percent_of_their_mean_size": 9.5}}}, {"quantity": "the acceptor level, at which it turns negative, in eV above the valence-band top", "methods_and_checks": ["Each member is one guest atom in a supercell at one k-point, corrected for the cell's size, and usually by a larger cell in r²SCAN, which in narrow gaps has four. With VASP its structures were searched for in PBEsol and relaxed in r²SCAN, with rVV10 where that is named. The hybrids HSE06 and DD-RSH-CAM, in our DFT code, start mainly from those and from each other's, and r²SCAN's levels are set against HSE06's band edges, so the three aren't independent. Spin–orbit coupling is left out. Where an element has several sites, members may be on different ones. A value that isn't settled is left out, and the members' own records have further doubts. On 104 measured levels r²SCAN was 14% of the gap off on average, which passed our mark. It missed on 3d metals on a site and in Ge. On 105 measured levels HSE06 was 13% of the gap off on average, which passed our mark. It missed on 3d metals on a site, on interstitials and in Ge. On 98 measured levels DD-RSH-CAM was 16% of the gap off on average, which passed our mark. It missed on 3d metals on a site, on interstitials, in Ge, on single acceptors, on interstitial hydrogen and on 3d metals. The tests of the method as it's run here weren't blind: the calculation, and our rules for which values count, were refined after results on those cases had been seen, though nothing was fitted to them. In earlier blind tests against measurement, all three passed our mark on hydrogen and missed it on single donors, and r²SCAN passed it on 3d metals and missed it on single acceptors. A level in the gap is never negative, so the tally of signs says nothing here."], "members": [{"member": "CdSe (P6_3mc)", "note": "It is (+1/−1) in HSE06 and DD-RSH-CAM. A hydrogen-like model gives it in r²SCAN+rVV10.", "r²SCAN+rVV10": 0.1, "HSE06": 0.14, "DD-RSH-CAM": 0.38}, {"member": "CdTe (F-43m)", "note": "It is (+1/−1) in DD-RSH-CAM. A hydrogen-like model gives it in r²SCAN+rVV10 and HSE06.", "r²SCAN+rVV10": 0.07, "HSE06": 0.07, "DD-RSH-CAM": 0.08}, {"member": "CdS (F-43m)", "note": "It is (+1/−1) in each method.", "r²SCAN": 0.31, "HSE06": 0.42, "DD-RSH-CAM": 0.77}, {"member": "CdS (P6_3mc)", "note": "It is (+1/−1) in each method.", "r²SCAN+rVV10": 0.23, "HSE06": 0.38, "DD-RSH-CAM": 0.73}, {"member": "Mg3CdTe4 (P-43m)", "note": "It is (+1/−1) in HSE06 and DD-RSH-CAM. It rests on a trapped carrier's orbital in r²SCAN+rVV10.", "r²SCAN+rVV10": 0.58, "HSE06": 0.27, "DD-RSH-CAM": 0.57}], "agreement": {"margin": 0.05, "all methods": {"on_each_member's_sign": {"agree": 5, "disagree": 0}, "on_each_pair's_order": {"agree": 7, "disagree": 1, "too_close_to_tell": 2}}, "DD-RSH-CAM against HSE06": {"on_each_member's_sign": {"agree": 5, "disagree": 0}, "on_each_pair's_order": {"agree": 9, "disagree": 0, "too_close_to_tell": 1}, "mean_difference": 0.25, "mean_absolute_difference_as_percent_of_the_mean_size": 97.7, "mean_absolute_difference_in_changes_between_members_as_percent_of_their_mean_size": 84.0}, "r²SCAN+rVV10 against HSE06": {"on_each_member's_sign": {"agree": 4, "disagree": 0}, "on_each_pair's_order": {"agree": 4, "disagree": 1, "too_close_to_tell": 1}, "mean_difference": 0.03, "mean_absolute_difference_as_percent_of_the_mean_size": 58.1, "mean_absolute_difference_in_changes_between_members_as_percent_of_their_mean_size": 134.0}}}, {"quantity": "formation energy from the elements at 0 K, with the Fermi level in mid-gap, in eV", "methods_and_checks": ["The guest comes from its element at 0 K, and any atom that it replaces returns to its own, so no compound limits their chemical potentials. The Fermi level is in the middle of HSE06's gap, and each method has its own lowest charge there. The elements have r²SCAN's structures and magnetic orders in each method, but for weak moments and moves worth under 0.05 eV, and any change that r²SCAN found in a larger supercell is added in each. Unless it's noted otherwise, the r²SCAN and rev-vdW-DF2 values are VASP's, shifted by our DFT code's difference from it on single points in r²SCAN. The HSE06 value comes from the same code and supercells as its levels, with no dispersion forces. The rev-vdW-DF2 value comes from single points in VASP on r²SCAN's structures and spins, at each charge within 0.5 eV of the lowest in r²SCAN. HSE06's and rev-vdW-DF2's formation energies haven't been checked against measurements."], "members": [{"member": "CdSe (P6_3mc)", "r²SCAN+rVV10": -0.23, "HSE06": -0.13, "rev-vdW-DF2": -0.37}, {"member": "CdTe (F-43m)", "r²SCAN+rVV10": -0.5, "HSE06": -0.39, "rev-vdW-DF2": -0.59}, {"member": "CdS (F-43m)", "r²SCAN": -0.15, "HSE06": -0.07, "rev-vdW-DF2": -0.34}, {"member": "CdS (P6_3mc)", "r²SCAN+rVV10": -0.24, "HSE06": -0.17, "rev-vdW-DF2": -0.43}, {"member": "Mg3CdTe4 (P-43m)", "r²SCAN+rVV10": -0.51, "HSE06": -0.42, "rev-vdW-DF2": -0.58}], "agreement": {"margin": 0.1, "all methods": {"on_each_member's_sign": {"agree": 4, "disagree": 0, "too_close_to_tell": 1}, "on_each_pair's_order": {"agree": 6, "disagree": 0, "too_close_to_tell": 4}}, "rev-vdW-DF2 against HSE06": {"on_each_member's_sign": {"agree": 4, "disagree": 0, "too_close_to_tell": 1}, "on_each_pair's_order": {"agree": 6, "disagree": 0, "too_close_to_tell": 4}, "mean_difference": -0.226, "mean_absolute_difference_as_percent_of_the_mean_size": 95.8, "mean_absolute_difference_in_changes_between_members_as_percent_of_their_mean_size": 29.2}, "r²SCAN+rVV10 against HSE06": {"on_each_member's_sign": {"agree": 4, "disagree": 0}, "on_each_pair's_order": {"agree": 4, "disagree": 0, "too_close_to_tell": 2}, "mean_difference": -0.0925, "mean_absolute_difference_as_percent_of_the_mean_size": 33.3, "mean_absolute_difference_in_changes_between_members_as_percent_of_their_mean_size": 11.9}}}]}